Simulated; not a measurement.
{"series": "Core levels after adsorption of aromatic rings on bare Ru(0001)", "what_changes": "the ring", "about": "These values are gathered from the members' own records, and the series may have further members that aren't given here. A pair of members is compared in the methods that have both. The methods disagree on it if two put it in opposite orders, each by more than any stated margin, and it's otherwise too close to tell if one is within that margin. Signs are counted likewise. A percentage is null where the mean size is within the margin. Agreement between methods doesn't show that they're right.", "quantities": [{"quantity": "C 1s binding energy from the Fermi level, in eV", "methods_and_checks": ["Plane-wave PAW DFT in VASP 6.6.1, as the difference of total energies with and without a core hole, corrected on a surface for the hole's periodic images. Each functional takes the same structure, which r²SCAN+rVV10 in our DFT code relaxed, mostly from a learned potential's proposal. Each element's binding energies are tied to one measured line, so the functionals' agreement on their size shows little, and it's their changes between members that test them. The runs have a frozen core, and on our test molecules r²SCAN's 2p shifts of Al, Si, P and S were on average 6 to 7% larger than all-electron PySCF's, by up to 0.6 eV, and some metals' were off by as large a share or more. A small shift whose initial- and final-state parts nearly cancel can be off by a larger one. A member with unlike atoms of an element gives the sort that its note names. Unless the quantity names an element, that atom can be of another element from one member to the next, as the one that binds comes first. Outside metals each face has its own zero, its vacuum level, so a change of binding energy between faces includes that of their potentials, and spectra wouldn't show it as it stands. Members can differ in their site and coverage, and their own records have the known errors."], "members": [{"member": "C6H6", "note": "1s of C in C6H6, bonded to H and 2 C, and to Ru of the surface; its sort is unchecked against measurements", "r²SCAN": 284.24, "RPBE": 284.23, "PBEsol": 284.31}, {"member": "pyridine", "note": "1s of C in pyridine, bonded to H, N and C, and to Ru of the surface; its sort is unchecked against measurements", "r²SCAN": 285.1, "RPBE": 285.06, "PBEsol": 285.16}, {"member": "thiophene", "note": "1s of C in thiophene, bonded to H and 2 C, and to Ru of the surface; its sort is unchecked against measurements", "r²SCAN": 284.4, "RPBE": 284.41, "PBEsol": 284.5}, {"member": "imidazole", "note": "1s of C in imidazole, bonded to H and 2 N, and to Ru of the surface; its sort is unchecked against measurements", "r²SCAN": 285.85, "RPBE": 285.82, "PBEsol": 285.94}, {"member": "triazole", "note": "1s of C in triazole, bonded to H and 2 N, and to Ru of the surface; its sort is unchecked against measurements", "r²SCAN": 285.77, "RPBE": 285.71, "PBEsol": 285.82}, {"member": "benzotriazole", "note": "1s of C in benzotriazole, bonded to N and 2 C, and to Ru of the surface; the mean of 1 at 285.36 and 1 at 285.51 in r²SCAN; its sort is unchecked against measurements", "r²SCAN": 285.43, "RPBE": 285.41, "PBEsol": 285.57}], "agreement": {"margin": 0.1, "all methods": {"on_each_member's_sign": {"agree": 6, "disagree": 0}, "on_each_pair's_order": {"agree": 14, "disagree": 0, "too_close_to_tell": 1}}, "RPBE against r²SCAN": {"on_each_member's_sign": {"agree": 6, "disagree": 0}, "on_each_pair's_order": {"agree": 14, "disagree": 0, "too_close_to_tell": 1}, "mean_difference": -0.025, "mean_absolute_difference_as_percent_of_the_mean_size": 0.0, "mean_absolute_difference_in_changes_between_members_as_percent_of_their_mean_size": 3.6}, "PBEsol against r²SCAN": {"on_each_member's_sign": {"agree": 6, "disagree": 0}, "on_each_pair's_order": {"agree": 14, "disagree": 0, "too_close_to_tell": 1}, "mean_difference": 0.085, "mean_absolute_difference_as_percent_of_the_mean_size": 0.0, "mean_absolute_difference_in_changes_between_members_as_percent_of_their_mean_size": 4.7}}}, {"quantity": "shift of the named atom's line from the free molecule's, in eV", "methods_and_checks": ["Plane-wave PAW DFT in VASP 6.6.1, as the difference of total energies with and without a core hole, corrected on a surface for the hole's periodic images. Each functional takes the same structure, which r²SCAN+rVV10 in our DFT code relaxed, mostly from a learned potential's proposal. Each element's binding energies are tied to one measured line, so the functionals' agreement on their size shows little, and it's their changes between members that test them. The runs have a frozen core, and on our test molecules r²SCAN's 2p shifts of Al, Si, P and S were on average 6 to 7% larger than all-electron PySCF's, by up to 0.6 eV, and some metals' were off by as large a share or more. A small shift whose initial- and final-state parts nearly cancel can be off by a larger one. A member with unlike atoms of an element gives the sort that its note names. Unless the quantity names an element, that atom can be of another element from one member to the next, as the one that binds comes first. Outside metals each face has its own zero, its vacuum level, so a change of binding energy between faces includes that of their potentials, and spectra wouldn't show it as it stands. Members can differ in their site and coverage, and their own records have the known errors."], "members": [{"member": "C6H6", "note": "1s of C in C6H6, bonded to H and 2 C, and to Ru of the surface; counted from free C6H6's C bonded to H and 2 C; its sort is unchecked against measurements", "r²SCAN": -1.03, "RPBE": -1.13, "PBEsol": -0.92}, {"member": "pyridine", "note": "1s of N in pyridine, bonded to 2 C, and to Ru of the surface; counted from free pyridine's N bonded to 2 C; its sort is unchecked against measurements", "r²SCAN": -1.42, "RPBE": -1.5, "PBEsol": -1.26}, {"member": "thiophene", "note": "2p3/2 of S in thiophene, bonded to 2 C, and to Ru of the surface; counted from free thiophene's S bonded to 2 C; its sort is unchecked against measurements", "r²SCAN": -1.4, "RPBE": -1.5, "PBEsol": -1.28}, {"member": "imidazole", "note": "1s of N in imidazole, bonded to H and 2 C, and to Ru of the surface; counted from free imidazole's N bonded to H and 2 C; its sort is unchecked against measurements", "r²SCAN": -1.51, "RPBE": -1.57, "PBEsol": -1.33}, {"member": "triazole", "note": "1s of N in triazole, bonded to H, C and N, and to Ru of the surface; counted from free triazole's N bonded to H, C and N; its sort is unchecked against measurements", "r²SCAN": -1.99, "RPBE": -2.04, "PBEsol": -1.81}, {"member": "benzotriazole", "note": "1s of N in benzotriazole, bonded to N and C, and to 2 Ru of the surface; counted from free benzotriazole's N bonded to N and C; its sort is unchecked against measurements", "r²SCAN": -1.27, "RPBE": -1.3, "PBEsol": -1.02}], "agreement": {"margin": 0.1, "all methods": {"on_each_member's_sign": {"agree": 6, "disagree": 0}, "on_each_pair's_order": {"agree": 11, "disagree": 0, "too_close_to_tell": 4}}, "RPBE against r²SCAN": {"on_each_member's_sign": {"agree": 6, "disagree": 0}, "on_each_pair's_order": {"agree": 12, "disagree": 0, "too_close_to_tell": 3}, "mean_difference": -0.07, "mean_absolute_difference_as_percent_of_the_mean_size": 4.9, "mean_absolute_difference_in_changes_between_members_as_percent_of_their_mean_size": 9.4}, "PBEsol against r²SCAN": {"on_each_member's_sign": {"agree": 6, "disagree": 0}, "on_each_pair's_order": {"agree": 11, "disagree": 0, "too_close_to_tell": 4}, "mean_difference": 0.167, "mean_absolute_difference_as_percent_of_the_mean_size": 11.6, "mean_absolute_difference_in_changes_between_members_as_percent_of_their_mean_size": 16.2}}}, {"quantity": "shift from the substrate's own line, of a surface atom that the species has changed, in eV", "methods_and_checks": ["Plane-wave PAW DFT in VASP 6.6.1, as the difference of total energies with and without a core hole, corrected on a surface for the hole's periodic images. Each functional takes the same structure, which r²SCAN+rVV10 in our DFT code relaxed, mostly from a learned potential's proposal. Each element's binding energies are tied to one measured line, so the functionals' agreement on their size shows little, and it's their changes between members that test them. The runs have a frozen core, and on our test molecules r²SCAN's 2p shifts of Al, Si, P and S were on average 6 to 7% larger than all-electron PySCF's, by up to 0.6 eV, and some metals' were off by as large a share or more. A small shift whose initial- and final-state parts nearly cancel can be off by a larger one. A member with unlike atoms of an element gives the sort that its note names. Unless the quantity names an element, that atom can be of another element from one member to the next, as the one that binds comes first. Outside metals each face has its own zero, its vacuum level, so a change of binding energy between faces includes that of their potentials, and spectra wouldn't show it as it stands. Members can differ in their site and coverage, and their own records have the known errors."], "members": [{"member": "C6H6", "note": "3d5/2 of surface Ru bonded to 9 Ru, and to C of the species; its sort is unchecked against measurements", "r²SCAN": -0.27, "RPBE": -0.24, "PBEsol": -0.23}, {"member": "pyridine", "note": "3d5/2 of surface Ru bonded to 9 Ru, and to N of the species; its sort is unchecked against measurements", "r²SCAN": -0.15, "RPBE": -0.13, "PBEsol": -0.11}, {"member": "thiophene", "note": "3d5/2 of surface Ru bonded to 9 Ru, and to 2 C of the species; its sort is unchecked against measurements", "r²SCAN": -0.29, "RPBE": -0.26, "PBEsol": -0.25}, {"member": "imidazole", "note": "3d5/2 of surface Ru bonded to 9 Ru, and to N and C of the species; its sort is unchecked against measurements", "r²SCAN": -0.2, "RPBE": -0.18, "PBEsol": -0.17}, {"member": "triazole", "note": "3d5/2 of surface Ru bonded to 9 Ru, and to N of the species; its sort is unchecked against measurements", "r²SCAN": -0.18, "RPBE": -0.17, "PBEsol": -0.15}, {"member": "benzotriazole", "note": "3d5/2 of surface Ru bonded to 9 Ru, and to N of the species; its sort is unchecked against measurements", "r²SCAN": -0.28, "RPBE": -0.27, "PBEsol": -0.24}], "agreement": {"margin": 0.1, "all methods": {"on_each_member's_sign": {"agree": 6, "disagree": 0}, "on_each_pair's_order": {"agree": 3, "disagree": 0, "too_close_to_tell": 12}}, "RPBE against r²SCAN": {"on_each_member's_sign": {"agree": 6, "disagree": 0}, "on_each_pair's_order": {"agree": 3, "disagree": 0, "too_close_to_tell": 12}, "mean_difference": 0.02, "mean_absolute_difference_as_percent_of_the_mean_size": 8.8, "mean_absolute_difference_in_changes_between_members_as_percent_of_their_mean_size": null}, "PBEsol against r²SCAN": {"on_each_member's_sign": {"agree": 6, "disagree": 0}, "on_each_pair's_order": {"agree": 3, "disagree": 0, "too_close_to_tell": 12}, "mean_difference": 0.0367, "mean_absolute_difference_as_percent_of_the_mean_size": 16.1, "mean_absolute_difference_in_changes_between_members_as_percent_of_their_mean_size": null}}}, {"quantity": "N 1s binding energy from the Fermi level, in eV", "methods_and_checks": ["Plane-wave PAW DFT in VASP 6.6.1, as the difference of total energies with and without a core hole, corrected on a surface for the hole's periodic images. Each functional takes the same structure, which r²SCAN+rVV10 in our DFT code relaxed, mostly from a learned potential's proposal. Each element's binding energies are tied to one measured line, so the functionals' agreement on their size shows little, and it's their changes between members that test them. The runs have a frozen core, and on our test molecules r²SCAN's 2p shifts of Al, Si, P and S were on average 6 to 7% larger than all-electron PySCF's, by up to 0.6 eV, and some metals' were off by as large a share or more. A small shift whose initial- and final-state parts nearly cancel can be off by a larger one. A member with unlike atoms of an element gives the sort that its note names. Unless the quantity names an element, that atom can be of another element from one member to the next, as the one that binds comes first. Outside metals each face has its own zero, its vacuum level, so a change of binding energy between faces includes that of their potentials, and spectra wouldn't show it as it stands. Members can differ in their site and coverage, and their own records have the known errors."], "members": [{"member": "pyridine", "note": "1s of N in pyridine, bonded to 2 C, and to Ru of the surface; its sort is unchecked against measurements", "r²SCAN": 398.11, "RPBE": 398.11, "PBEsol": 398.25}, {"member": "imidazole", "note": "1s of N in imidazole, bonded to H and 2 C, and to Ru of the surface; its sort is unchecked against measurements", "r²SCAN": 400.18, "RPBE": 400.19, "PBEsol": 400.29}, {"member": "triazole", "note": "1s of N in triazole, bonded to H, C and N, and to Ru of the surface; its sort is unchecked against measurements", "r²SCAN": 400.61, "RPBE": 400.61, "PBEsol": 400.72}, {"member": "benzotriazole", "note": "1s of N in benzotriazole, bonded to N and C, and to 2 Ru of the surface; its sort is unchecked against measurements", "r²SCAN": 398.86, "RPBE": 398.88, "PBEsol": 399.07}], "agreement": {"margin": 0.1, "all methods": {"on_each_member's_sign": {"agree": 4, "disagree": 0}, "on_each_pair's_order": {"agree": 6, "disagree": 0}}, "RPBE against r²SCAN": {"on_each_member's_sign": {"agree": 4, "disagree": 0}, "on_each_pair's_order": {"agree": 6, "disagree": 0}, "mean_difference": 0.0075, "mean_absolute_difference_as_percent_of_the_mean_size": 0.0, "mean_absolute_difference_in_changes_between_members_as_percent_of_their_mean_size": 0.8}, "PBEsol against r²SCAN": {"on_each_member's_sign": {"agree": 4, "disagree": 0}, "on_each_pair's_order": {"agree": 6, "disagree": 0}, "mean_difference": 0.142, "mean_absolute_difference_as_percent_of_the_mean_size": 0.0, "mean_absolute_difference_in_changes_between_members_as_percent_of_their_mean_size": 3.7}}}]}